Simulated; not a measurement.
{"formula": "PbS2", "space_group": "Pnnm", "property": "spin–orbit splittings at the band edges", "method": {"name": "r²SCAN with spin–orbit coupling", "program": "dft", "known_error": "In our tests on 11 semiconductors with no atom heavier than tellurium, r²SCAN's split-off energies were typically 5% under the measured ones (in Carrier and Wei, arXiv:cond-mat/0403409), while its gaps are usually too narrow, and its spin splittings have had only one test against measurement (Sakano et al., arXiv:1205.3005)."}, "notes": ["The bands, and so the gap, were made self-consistent with spin–orbit coupling, with no atom moved.", "The crystal has an inversion, which with time reversal keeps every level twofold, so no band's spins are split.", "Coordinates of k are in the reciprocal axes of the conventional cell.", "The remaining notes are on the crystal's structure and ground state.", "With spin–orbit coupling a gap in r²SCAN+rVV10 is usually too narrow, so it needn't be nearer the real one than the gap without."], "caution": "The crystal's structure or ground state is in some doubt; see the notes after the results.", "structure": {"cell": {"a": 5.369, "b": 7.07, "c": 4.348}, "sites": [["Pb", "2a", 0, 0, 0], ["S", "4g", 0.1446, 0.4023, 0]], "relaxed_in": "r²SCAN+rVV10", "starting_structure": "a calculated one from the Open Quantum Materials Database"}, "values": {"r²SCAN_gap_without_the_coupling_eV": 0.66, "r²SCAN_gap_with_the_coupling_eV": 0.54, "valence_top_at": "Γ", "conduction_bottom_at": "near k = (0.44, 0, 0)", "valence_spin_splitting_meV": 0, "valence_spin_splitting_coefficient_α_eV_Å": 0, "conduction_spin_splitting_meV": 0, "conduction_spin_splitting_coefficient_α_eV_Å": 0}, "ground_state": {"method": "r²SCAN+rVV10", "program": "dft", "energy_above_hull_meV_per_atom": 109, "magnetic_order": "none"}, "notes_on_the_results": {"notes": ["Without the coupling, neither edge is a threefold level that lies clear of the other bands, so no split-off energy is given.", "The remaining notes are on the crystal's structure and ground state.", "Another structure of this formula, one from the Materials Project in space group I4/mcm, lies 82 meV per atom below the crystal.", "Spin–orbit coupling narrows the gap in r²SCAN+rVV10 little, if at all. In our tests on such compounds of Pb, Bi or Po, that gap was typically 20 to 30% narrower than HSE06's, which may itself be too wide."]}, "run_times": {"this_property": ["r²SCAN single point, 2 runs (6 atoms): 5 s (72 k-points) and 9 s (240 k-points) on 4 vCPUs (AMD EPYC).", "r²SCAN single point with band energies, 3 runs (6 atoms, 120 k-points): from 6 s (bands at 7 k-points) to 12 s (bands at 149 k-points) on 4 vCPUs (AMD EPYC), summing to 26 s.", "r²SCAN+SOC single point with band energies (6 atoms, 90 k-points, with a search for the band edges over many further k-points): 7 s on 16 vCPUs (AMD EPYC).", "Together these used 4.5 vCPU-minutes."]}}